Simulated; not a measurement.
{"formula": "Ba6AsSe2Br3", "space_group": "C2/m", "property": "relaxed structure and formation energy", "method": {"name": "r²SCAN+rVV10", "program": "dft"}, "notes": ["A learned potential took the relaxation's first steps, and DFT finished it. No distortion of lower symmetry was looked for, except any that an order of spins or orbitals brings, so the crystal may be unstable against one.", "The hull is built from a list of measured and predicted phases of these elements, in the same method. Most of those were relaxed by a learned potential and then loosely by DFT, which in a few left the potential's cell as it was.", "The states at the Fermi level are averaged over about 0.1 eV.", "A label such as Ba1 counts that element's sites, in the structure's order.", "Our list of phases has no other structure of this formula, so none was compared."], "structure": {"cell": {"a": 8.114, "b": 14.046, "c": 8.074, "beta": 109.59}, "sites": [["Ba", "4i", 0.2521, 0, 0.7688], ["Ba", "8j", 0.2413, 0.1645, 0.2305], ["As", "2a", 0, 0, 0], ["Se", "4g", 0, 0.3334, 0], ["Br", "2d", 0, 0.5, 0.5], ["Br", "4h", 0, 0.1674, 0.5]], "relaxed_in": "r²SCAN+rVV10", "before_relaxation": {"source": "a calculated one from the Alexandria database", "space_group": "C2/m", "cell": {"a": 8.211, "b": 14.204, "c": 8.25, "beta": 109.35}, "sites": [["Ba", "4i", 0.2527, 0, 0.7726], ["Ba", "8j", 0.2399, 0.1643, 0.2267], ["As", "2a", 0, 0, 0], ["Se", "4g", 0, 0.3335, 0], ["Br", "2d", 0, 0.5, 0.5], ["Br", "4h", 0, 0.1671, 0.5]]}}, "values": {"formation_energy_eV_per_atom": -2.087, "energy_above_hull_meV_per_atom": 0, "cohesive_energy_eV_per_atom": 4.28, "band_gap_eV": 0.0, "states_at_fermi_level_per_eV_per_atom": 0.34, "unenhanced_sommerfeld_coefficient_mJ_per_K2_per_mol_of_atoms": 0.8, "density_g_per_cm3": 4.97, "volume_Å3_per_atom": 36.12, "magnetic_order": "none", "dimensions_of_bonding": 3, "is_polar": false, "nearest_neighbours_Å": {"Ba–As": 3.19, "Ba–Se": 3.24, "Ba–Br": 3.38}, "neighbours": {"Ba1": "1 As at 3.20 Å, 2 Se at 3.24 Å and 3 Br (2 at 3.38 and 1 at 3.42 Å) [BaAsSe₂Br₃ octahedron, angles 87 to 93°]", "Ba2": "1 As at 3.19 Å, 2 Se at 3.24 Å and 3 Br (2 at 3.38 and 1 at 3.41 Å) [BaAsSe₂Br₃ octahedron, angles 87 to 93°]", "As": "6 Ba (4 at 3.19 and 2 at 3.20 Å)", "Se": "6 Ba at 3.24 Å", "Br1": "6 Ba (4 at 3.38 and 2 at 3.42 Å)", "Br2": "6 Ba (4 at 3.38 and 2 at 3.41 Å)"}, "lowest_mixture_of_other_formulas": [{"formula": "Ba6As2SeBr3", "space_group": "C2/m", "share_of_atoms": 0.5, "formation_energy_eV_per_atom": -1.998, "structure_is_from": "Alexandria"}, {"formula": "Ba6Se5Br", "space_group": "C2/m", "share_of_atoms": 0.3, "formation_energy_eV_per_atom": -2.335, "structure_is_from": "Alexandria"}, {"formula": "BaBr2", "space_group": "Pnma", "share_of_atoms": 0.15, "formation_energy_eV_per_atom": -2.556, "structure_is_from": "the Materials Project"}, {"formula": "Ba", "share_of_atoms": 0.05}], "energy_above_that_mixture_meV_per_atom": -4}, "notes_on_the_results": {"notes": ["Through its 1 As, 2 Se and 3 Br, each Ba shares edges with 12 Ba, and corners with 6 Ba (Ba–As/Se/Br–Ba 179 to 180°).", "The formation energy is relative to bcc Ba, grey As, trigonal Se and solid Br₂.", "No moments survive from a start with parallel spins."], "on_the_method": {"known_error": "On compounds with a large volume per atom in our tests, it missed measured formation enthalpies by 0.06 eV per atom and volumes by 1.7% on average. Its competing phases and elements may have used any of our builds. Put on one zero, their energies agreed within 0.13 meV per atom in nine of ten, but about one magnetic run in fifty ended in another state."}}, "run_times": {"relaxation_and_ground_state": ["The learned potential PET-MAD, first guess at the structure, which DFT may not use (12 atoms): 12 s on 4 vCPUs (Intel Xeon).", "r²SCAN+rVV10 single point (12 atoms, 3×3×3 k-mesh, spin-polarised): 11 s on 4 vCPUs (AMD EPYC).", "r²SCAN+rVV10 single point, 2 runs (12 atoms, 100 k-points, light settings): 8 s (spin-polarised) and 10 s on 16 vCPUs.", "r²SCAN+rVV10 relaxation, 2 runs (12 atoms): 27 s (96 k-points, 6 steps) and 34 s (6×6×6 k-mesh, 3 steps) on 16 vCPUs (Intel Xeon).", "r²SCAN+rVV10 single point with band energies (12 atoms, 5×5×5 k-mesh, bands at 150 k-points): 23 s on 16 vCPUs (Intel Xeon).", "Together these used 29 vCPU-minutes."]}}